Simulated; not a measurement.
{"formula": "CsTlHg2Se4", "space_group": "I222", "property": "spin–orbit splittings at the band edges", "method": {"name": "r²SCAN with spin–orbit coupling", "program": "dft", "known_error": "In our tests on 11 semiconductors with no atom heavier than tellurium, r²SCAN's split-off energies were typically 5% under the measured ones (in Carrier and Wei, arXiv:cond-mat/0403409), while its gaps are usually too narrow, and its spin splittings have had only one test against measurement (Sakano et al., arXiv:1205.3005)."}, "notes": ["The bands, and so the gap, were made self-consistent with spin–orbit coupling, with no atom moved.", "Coordinates of k are in the reciprocal axes of the conventional cell.", "The remaining notes are on the crystal's structure and ground state.", "The gap in r²SCAN+rVV10 is typically 20 to 30% too narrow, by our tests."], "values": {"r²SCAN_gap_without_the_coupling_eV": 1.53, "r²SCAN_gap_with_the_coupling_eV": 1.46, "valence_top_at": "near k = (0.43, 0, 0)", "conduction_bottom_at": "Γ", "valence_spin_splitting_meV": 66, "conduction_spin_splitting_meV": 0, "conduction_spin_splitting_coefficient_α_eV_Å": 0.17}, "structure": {"cell": {"a": 6.952, "b": 8.431, "c": 9.127}, "sites": [["Cs", "2a", 0, 0, 0], ["Tl", "2c", 0, 0, 0.5], ["Hg", "4j", 0, 0.5, 0.1773], ["Se", "8k", 0.2218, 0.1822, 0.329]], "relaxed_in": "r²SCAN+rVV10", "starting_structure": "a calculated one from the Alexandria database"}, "ground_state": {"method": "r²SCAN+rVV10", "program": "dft", "energy_above_hull_meV_per_atom": 15, "magnetic_order": "none"}, "notes_on_the_results": {"notes": ["Without the coupling, neither edge is a threefold level that lies clear of the other bands, so no split-off energy is given.", "Spins at the valence edge: the band's two branches lie 66 meV apart, with their spins along [1 0 0]. The edge is a valley away from the k-points at which time reversal makes them meet, so it has no linear coefficient. Of such points the band comes nearest to the edge at Γ, 60 meV lower, near which its branches part by 2αk, with α of 0.16 eV Å along [0 0 1], 0.12 along [1 0 0], and next to nothing at right angles to both.", "Spins at the conduction edge: the band's two branches lie within 1 meV of each other. Near Γ they part by 2αk, with a linear coefficient α of 0.17 eV Å along [1 0 0] and next to nothing across it. The spins keep mostly to one axis, along [1 0 0]. Their component along it makes up 96% of their squared length, with each direction of k weighted by its splitting squared. Rashba's pattern makes up 0% of the spins' squared length, with the same weights."]}, "run_times": {"this_property": ["r²SCAN single point, 2 runs (8 atoms): 12 s (45 k-points) and 23 s (144 k-points) on 4 vCPUs (Intel Xeon).", "r²SCAN single point with band energies, 3 runs (8 atoms, 45 k-points): from 15 s (bands at 15 k-points) to 26 s (bands at 52 k-points) on 4 vCPUs (Intel Xeon), summing to 64 s.", "r²SCAN+SOC single point with band energies (8 atoms, 45 k-points, with a search for the band edges over many further k-points): 1.8 min on 16 vCPUs (Intel Xeon).", "Together these used 35 vCPU-minutes."]}}